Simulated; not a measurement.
{"formula": "MgMn2(PO4)2F2", "space_group": "P1", "property": "orbital make-up of the electronic states", "method": {"name": "r²SCAN+U (U = 1.7 eV on Mn), with Löwdin's projections of the states", "program": "our DFT code", "known_error": "In our tests on eleven compounds of Cr to Ni, VASP's U, which acts on other orbitals than our DFT code's, gave the d states 1 to 9 points more of the valence edge, in one made the lowest empty state another band's, and moved the d states' centre up by up to 0.4 eV and the anion's p down by up to 0.6 in the five where those were compared, while another choice of orbitals often changes a share by 10 to 60% of itself."}, "notes": ["Our DFT code projects the states on free atoms' orbitals, made orthogonal by Löwdin's method, and our own script averages over energy, so counts and shares are approximate.", "A shell's centre is the mean energy of the middle 80% of its filled states, over all its element's atoms, and its marks are the means around their 10% and 90% points. Its count includes its share of the bonds, so a formally empty shell has one too.", "What a shell has below the lowest energy that is counted, as in the 2s bands of N, O and F, is left out, so its count can be short.", "Energies are from the valence-band top, and states are counted down to −12 eV. A shell may have gaps between its marks, so its centre is a mean and needn't be a level. Weight in a distant band can pull a mark far out, and the centre too.", "The U lowers the filled states of the shell that it acts on and raises the empty ones, so these figures depend on its size.", "The shares of the highest filled and the lowest empty state are means over any states that are degenerate with them. Those within 0.3 eV can differ, since a flatter band nearby can outweigh that state.", "The rest of the states lies in shells that aren't named, such as most elements' outer s, or in no orbital, as between the atoms. Most metals' empty p shells aren't projected on, so their neighbours' counts and shares take in part of that weight.", "The remaining notes are on the crystal's structure and ground state.", "In our tests on oxides, the gap in r²SCAN with a U missed measured ones by 0.5 eV on average, and was about as often too wide as too narrow.", "r²SCAN+U can choose the wrong magnetic order, or give one to a crystal that really has none."], "caution": "The crystal's structure or ground state is in some doubt; see the notes after the results.", "values": {"filled_shells": {"Mn 3d": {"electrons_per_atom": 4.8, "centre_eV": -3.82, "lower_mark_eV": -6.6, "upper_mark_eV": -1.1}, "P 3p": {"electrons_per_atom": 1.0, "centre_eV": -6.04, "lower_mark_eV": -7.3, "upper_mark_eV": -3.1}, "O 2p": {"electrons_per_atom": 5.1, "centre_eV": -3.81, "lower_mark_eV": -7.4, "upper_mark_eV": -1.4}, "F 2p": {"electrons_per_atom": 5.7, "centre_eV": -4.6, "lower_mark_eV": -6.3, "upper_mark_eV": -2.5}}, "shares_within_0.3_eV_of_the_valence_band_top_percent": {"O 2p": 45, "Mn 3d": 41, "F 2p": 10, "P 3p": 1, "the rest": 4}, "shares_within_0.3_eV_of_the_conduction_band_bottom_percent": {"Mn 3d": 59, "O 2p": 24, "F 2p": 8, "P 3p": 1, "the rest": 7}, "shares_of_the_highest_filled_state_percent": {"Mn 3d": 42, "O 2p": 41, "F 2p": 13, "the rest": 3}, "shares_of_the_lowest_empty_state_percent": {"Mn 3d": 58, "O 2p": 29, "P 3p": 2, "F 2p": 1, "the rest": 9}, "other_spins_edge_below_the_valence_band_top_eV": 0.86, "other_spins_edge_above_the_conduction_band_bottom_eV": 2.04, "top_and_bottom_have_opposite_spins": false}, "structure": {"cell": {"a": 5.187, "b": 5.238, "c": 7.266, "alpha": 102, "beta": 109.03, "gamma": 103.29}, "sites": [["Mg", "1a", 0, 0, 0], ["Mn", "1a", -0.0373, 0.629, 0.3143], ["Mn", "1a", 0.4442, 0.1099, 0.7936], ["P", "1a", 0.3632, 0.6682, 0.0464], ["P", "1a", 0.5581, 0.5615, 0.5732], ["O", "1a", 0.2233, 0.7848, 0.1916], ["O", "1a", 0.2304, 0.4784, 0.4582], ["O", "1a", 0.2622, 0.8113, 0.8806], ["O", "1a", 0.2528, 0.3545, 0.9698], ["O", "1a", 0.6285, 0.3956, 0.7243], ["O", "1a", 0.6895, 0.8637, 0.7104], ["O", "1a", 0.6863, 0.4922, 0.4149], ["O", "1a", 0.6963, 0.7721, 0.138], ["F", "1a", 0.1296, -0.0078, 0.5508], ["F", "1a", 0.7771, 0.2421, 0.0549]], "relaxed_in": "r²SCAN+U (U = 1.7 eV on Mn)", "starting_structure": "a calculated one from the Materials Project"}, "ground_state": {"method": "r²SCAN+U", "program": "our DFT code", "energy_above_hull_meV_per_atom": 67, "magnetic_order": "ferromagnetic", "kind_of_order_is_decided_in_this_method": false}, "notes_on_the_results": {"notes": ["The remaining notes are on the crystal's structure and ground state.", "The crystal's relaxation moved far from the starting structure.", "Another structure of this formula, one from the Materials Project in space group P-1, lies 11 meV per atom below the crystal.", "The magnetic order is undecided, since the lowest states are too close to rank with confidence.", "The gap depends on the order: in r²SCAN+U and on the same k-points, another state, with opposed spins and no net moment, has a gap that is 0.31 eV wider.", "The electrons with a U may settle in several states, and this is the lowest that a search found in this cell."]}, "run_times": {"this_property": ["Our DFT code, r²SCAN+U single point with density of states (15 atoms, 120 k-points, 1,296-point k-mesh for the density of states, spin-polarised): 2.4 min on 16 vCPUs (AMD EPYC)."]}}